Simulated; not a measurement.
{"step": "H2* + Cl* → HCl* + H*", "covered_by": "Cl*, 14 in the cell, or 8.9 a nm²", "face": "IrSi(011)", "about": "Part of a network of reactions for the thermal atomic layer deposition of IrSi on itself. The slab was cut from the crystal at rev-vdW-DF2's lattice (a = 5.556, b = 3.295, c = 6.265 Å), and is 7.4 Å thick, with its lowest 50% of atoms held and Si outermost. In rev-vdW-DF2 it had the lowest surface energy, by only 1 to 3%, of 38 endings of 9 low-index faces that aren't polar, each in its smallest cell, at chemical potentials midway between those of the film's equilibria with its two neighbouring solids. In rev-vdW-DF2's tests of this slab with Cl, CO and an adatom, a finer k-mesh than the energies' moved an energy of adsorption by up to 0.03 eV (1.6%), and more held layers by 0.07 eV (4.1%), where the percentages are of those energies' mean size.", "method": "Plane-wave PAW DFT in our DFT code. rev-vdW-DF2 made the structures and vibrations, from starts that learned potentials proposed, and r²SCAN+rVV10, optB88-vdW and RPBE are single points on those structures. optB88-vdW is close kin to rev-vdW-DF2, so their agreement shows little. RPBE has no dispersion, so it binds large fragments too weakly, to the slab and to each other. A star marks what is adsorbed. Energies are electronic, with no zero-point energy unless they say so. PET-MAD ran with D3 dispersion. The slab is Ir48Si48, with its lowest 48 atoms held, in a cell of 1.57 nm² by 22.5 Å, with a dipole correction. Its k-mesh is 2×2 shifted for structures and 2×2 shifted for energies, which are extrapolated from a Gaussian smearing of 0.2 eV. Each energy had a search for lower electronic states. rev-vdW-DF2's also tested for a magnet, and the other methods have spin only where it found one. In a bond or a structure the slab's atoms are marked (s) and the layer's (l), and z is from the slab's highest atom under the layer alone. Atoms count as bonded within 1.22 times the sum of their covalent radii plus 0.1 Å, and hollows of different stacking aren't told apart. Wavenumbers are with the slab held still, so by the reduced mass the stretch of a bond to one of its atoms is too low, by up to about half where that atom is much the lighter. The layer is held still too, so the stretch of a heavy atom's bond to one of its light atoms can be several times too low. The layer's copies are spectators, and whatever the equation names is added to them. Every structure has that same count, which stay whole on the slab but are arranged anew, and its energy is taken against the layer alone, as its own search arranged it, which needn't be the lowest way. What is added can squeeze the spectators into the rest of a small cell, which can cost more than on a wide face at this coverage. Only a metal atom that is added, bare or in a complex, may bond to spectators, and not if one of its ligands is their like. Any other bond to one counts as another species, and so as another step. Whether such a layer would form, or last at a process's temperature, isn't tested here. Each reactant and product is at its lowest found, in a cell of its own with the whole layer. But H2* was sought by landing the free molecule, so a lower form may lie behind a barrier. A path may pass through such a form, and the values still count from the given one.", "the_layer_alone_in_rev-vdW-DF2": {"copies_by_their_bonds": {"Cl to 1 Si": 8, "Cl to 2 Ir": 6}}, "search": "The learned potential PET-MAD began 18 scans and 40 guesses with the bonds half made, tried tops in 64 further arrangements of the spectators, and refined the lowest. DFT tried 2 of its lowest paths, and a lower one may exist. Moves between sites, of the spectators too, are taken to be faster than the step.", "known_errors": ["Against 15 barriers of small molecules on Ru, Rh, Ir and NiAl, derived from measurements (three are those of functionals that match molecular beams, one of them RPBE), the mean absolute error was 0.41 eV (46% of the mean size) in rev-vdW-DF2, 0.50 (55%) in r²SCAN+rVV10, 0.35 (39%) in optB88-vdW and 0.16 (18%) in RPBE. On average rev-vdW-DF2 put the 7 from the gas 0.56 eV (77%) too low, the 5 splittings on the surface 0.29 eV (31%) too low and the 3 recombinations 0.28 eV (22%) too high. In rev-vdW-DF2, 29 differences between them of over 0.2 eV (0.87 on average) were 58% off, and 86% had the right sign. So rev-vdW-DF2 missed our pass mark (0.2 eV and 25%, with differences under 50% off and 85% right in sign). RPBE met it. Trends between faces are barely tested. No measured case had a halogen, a precursor or a large ligand, or was on Mo or a silicide.", "That check is of clean faces. Among spectators only two values were checked, water's binding among O on Ru and CO's barrier to burning among O on Rh (with 0.44 of a layer, against the measured 0.5), and the mean absolute error was 0.18 eV (20% of the mean size) in rev-vdW-DF2, 0.33 (37%) in r²SCAN+rVV10, 0.18 (21%) in optB88-vdW and 0.27 (30%) in RPBE. These are too few for a pass.", "A lower arrangement may exist. A fragment that is no step's reactant has seldom had such a start.", "Of 161 random states and tops on covered faces, a search twice as long from another seed found one lower by over 0.1 eV for 29 (18%), by 1.12 eV at most, and only a higher one for 25. It found one for 1 of the 2 that had none.", "In 14 random cases with no spin in the narrower cells, VASP's r²SCAN+rVV10 gave the saddles' heights over their two ends within 0.008 eV of this program's on average (1.0% of their mean size), and 0.04 eV at worst."], "outcome": "The top is a saddle that was converged on DFT's forces, with a negative curvature along its mode. DFT relaxations from its two sides gave the structures before and after it. Those could stop at 0.05 eV/Å, so either may be a shelf and no true minimum.", "top_above_the_reactants_eV": {"covered": {"rev-vdW-DF2": 0.73, "r²SCAN+rVV10": 0.66, "optB88-vdW": 0.83, "RPBE": 0.75, "range": "0.17 eV, 23% of their mean size (0.17 eV without RPBE)"}, "clean": {"rev-vdW-DF2": 0.94, "r²SCAN+rVV10": 0.92, "optB88-vdW": 1.02, "RPBE": 1.05}}, "top_above_the_products_eV": {"covered": {"rev-vdW-DF2": 0.99, "r²SCAN+rVV10": 1.03, "optB88-vdW": 1.07, "RPBE": 1.71, "range": "0.72 eV, 60% of their mean size (0.08 eV without RPBE)"}, "clean": {"rev-vdW-DF2": 0.22, "r²SCAN+rVV10": 0.24, "optB88-vdW": 0.2, "RPBE": 0.21}}, "reaction_energy_eV": {"covered": {"rev-vdW-DF2": -0.26, "r²SCAN+rVV10": -0.36, "optB88-vdW": -0.24, "RPBE": -0.96, "range": "0.72 eV, 158% of their mean size (0.12 eV without RPBE)", "signs": "agree"}, "clean": {"rev-vdW-DF2": 0.73, "r²SCAN+rVV10": 0.68, "optB88-vdW": 0.82, "RPBE": 0.84}}, "rise_of_the_top_from_the_clean_face_eV": {"rev-vdW-DF2": 0.73, "r²SCAN+rVV10": 0.71, "optB88-vdW": 0.86, "RPBE": 1.43, "range": "0.72 eV, 77% of their mean size (0.15 eV without RPBE)", "signs": "agree"}, "rates": {"about": "By transition-state theory, at kT/h over the highest in free energy of the top and the two sides, with no tunnelling, diffusion or count of equivalent paths. Where two fragments meet, a constant is per site, and is to be multiplied by both coverages. The adsorbate's atoms vibrate harmonically on a rigid slab, with imaginary modes and those under 50 cm⁻¹ raised to that, which understates the entropy of what is loosely bound. They leave out the layer's own vibrations and the entropy of its arrangements.", "°C": [200, 300, 400], "forward": {"rev-vdW-DF2_zero_point_change_to_the_top_eV": -0.1, "rev-vdW-DF2_prefactor_over_the_top_at_300_°C_per_s": "4.8e+12", "log10_rate_constant_per_s": {"rev-vdW-DF2": [5.9, 7.1, 8.0], "r²SCAN+rVV10": [6.6, 7.7, 8.5], "optB88-vdW": [4.9, 6.3, 7.2], "RPBE": [5.7, 7.0, 7.8], "range": [1.7, 1.4, 1.3], "range_without_RPBE": [1.7, 1.4, 1.3]}}, "backward": {"rev-vdW-DF2_zero_point_change_to_the_top_eV": -0.08, "rev-vdW-DF2_prefactor_over_the_top_at_300_°C_per_s": "9.1e+10", "log10_rate_constant_per_s": {"rev-vdW-DF2": [1.3, 2.9, 4.1], "r²SCAN+rVV10": [0.9, 2.6, 3.8], "optB88-vdW": [0.4, 2.2, 3.5], "RPBE": [-6.3, -3.3, -1.2], "range": [7.6, 6.2, 5.3], "range_without_RPBE": [0.9, 0.7, 0.6]}}}, "in_rev-vdW-DF2": {"apart": {"H2*": "H to 1 Ir (×2)", "Cl*": "Cl to 1 Si", "HCl*": "it lies clear of the slab", "H*": "H to 1 Ir"}, "along_the_path": {"before": {"eV_against_the_top_on_the_structures_mesh": -0.79, "parting_H1–H2_Å": 0.87, "forming_H1–Cl3_Å": 3.22, "bonded": "H to 1 Ir (×2); Cl to 2 Ir"}, "top": {"eV_against_the_top_on_the_structures_mesh": 0.0, "parting_H1–H2_Å": 1.25, "forming_H1–Cl3_Å": 1.49, "bonded": "H to 1 Ir; Cl to 1 Ir"}, "after": {"eV_against_the_top_on_the_structures_mesh": -0.48, "parting_H1–H2_Å": 4.08, "forming_H1–Cl3_Å": 1.34, "bonded": "H to 1 Ir; Cl to 1 Ir"}}, "at_the_top": {"bonds_to_the_slab_Å": {"H2–Ir(s)": [1.68], "Cl3–Ir(s)": [2.51]}, "own_bonds_Å": {"H1–Cl3": 1.49}, "bader_charge_e": -0.11, "bader_charges_e": {"H1": 0.31, "H2": -0.14, "Cl3": -0.28}, "work_function_eV": {"the_layer_alone": 5.97, "with_it": 5.89}, "wavenumbers_cm-1": "790i 140 168 221 480 648 799 963 1821", "to_the_nearest_spectators_Å": ["H2–Cl(l) 3.10", "Cl3–Cl(l) 3.18", "Cl3–Cl(l) 3.22"], "structure_Å": "H1 0.00 0.00 0.91; H2 0.82 0.91 0.65; Cl3 -0.88 -1.14 1.29; Ir(s) 1.38 0.59 -0.90; Ir(s) -0.16 -1.90 -1.00; Cl(l) 3.50 1.65 2.01; Cl(l) 2.17 -1.60 2.05; Cl(l) -2.54 1.53 1.98"}}, "notes": ["H2* is bound differently on the clean face (no bond to the slab), so the two faces' values are of unlike states."], "run_times": ["a search for a fragment's layers with the learned potential PET-MAD (120 atoms): 4,595 s on 16 vCPUs (AMD EPYC).", "anneals by molecular dynamics, and relaxations with a learned potential, and not DFT (110 atoms): 106 s on one shared H100.", "relaxations with a learned potential, and not DFT (110 atoms): 1 s on one shared H100.", "rev-vdW-DF2 relaxation of a slab in our DFT code, 5 runs (110 atoms): 137 to 239 s each on 16 vCPUs (AMD EPYC, Intel Xeon).", "rev-vdW-DF2 single point on a slab in our DFT code, with a search for lower electronic states, 3 runs (110 to 113 atoms): 52 to 437 s each on 16 vCPUs (AMD EPYC, Intel Xeon).", "a search for a fragment's poses with the learned potential PET-MAD (98 atoms): 167 s on 16 vCPUs (AMD EPYC).", "a search for a step's saddles with the learned potential PET-MAD, 2 runs (99 to 113 atoms): 1,817 to 2,145 s each on 16 vCPUs (AMD EPYC).", "a search for a fragment's poses among spectators with the learned potential PET-MAD (112 atoms): 705 s on 16 vCPUs (Intel Xeon).", "rev-vdW-DF2 search for a saddle and its ends in our DFT code, with the learned potential PET-MAD choosing the steps (113 atoms): 974 s on 16 vCPUs (AMD EPYC).", "r²SCAN+rVV10 single point on a slab in our DFT code, with a search for lower electronic states, 2 runs (110 to 113 atoms): 192 to 236 s each on 16 vCPUs (AMD EPYC, Intel Xeon).", "optB88-vdW single point on a slab in our DFT code, with a search for lower electronic states, 2 runs (110 to 113 atoms): 52 to 88 s each on 16 vCPUs (AMD EPYC, Intel Xeon).", "RPBE single point on a slab in our DFT code, with a search for lower electronic states, 2 runs (110 to 113 atoms): 27 to 100 s each on 16 vCPUs (AMD EPYC, Intel Xeon).", "rev-vdW-DF2 force constants of an adsorbate by finite differences in our DFT code (113 atoms): 397 s on 16 vCPUs (AMD EPYC)."]}